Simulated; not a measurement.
{"formula": "Cu2MnIn", "space_group": "Fm-3m", "property": "relaxed structure and ground state", "method": {"name": "AM05", "program": "VASP 6.6.1", "in_general": "The crystal is relaxed with density functional theory in VASP, a plane-wave PAW code, using AM05, a GGA functional, with spin. DFT starts from a learned potential's guess (PET-MAD or PET-OMat) where that lies near the starting structure, and from the starting structure too where the guess goes far. A few collinear magnetic orders are tried wherever a moment survives, and the relaxation keeps the starting symmetry unless such an order lowers it. All this is at 0 K, for perfectly ordered crystals, without zero-point energy, spin–orbit coupling, a Hubbard U or long-range dispersion forces. VASP gives the energies, forces and stresses, and our own optimiser moves the atoms and the cell, with the stress corrected for the finite cutoff."}, "structure": {"cell": {"a": 6.09}, "sites": [["Cu", "8c", 0.25, 0.25, 0.25], ["Mn", "4a", 0, 0, 0], ["In", "4b", 0.5, 0.5, 0.5]], "relaxed_in": "AM05", "starting_structure": "a measured one from the Crystallography Open Database", "before_relaxation": {"space_group": "Fm-3m", "cell": {"a": 6.187}, "sites": [["Cu", "8c", 0.25, 0.25, 0.25], ["Mn", "4a", 0, 0, 0], ["In", "4b", 0.5, 0.5, 0.5]]}}, "values": {"volume_Å3_per_atom": 14.12, "density_g_per_cm3": 8.73, "formation_energy_eV_per_atom": 0.094, "band_gap_eV": 0.0, "magnetic_order": "ferromagnetic", "net_spin_moment_μB_per_formula_unit": 3.68, "largest_atomic_spin_moment_μB": 3.51}, "measured": ["Measured at an unlisted temperature: a = 6.187 Å (Physica Status Solidi, Sectio A: Applied Research 3, 959, 1970; COD 1524976). The relaxed volume is 4.6% smaller."], "notes_on_the_results": {"notes": ["Relaxed Cu₂MnIn: space group Fm-3m, 4 atoms in the primitive cell, 14.12 Å³ per atom, 8.73 g/cm³", "Neighbours: Cu has 4 Mn at 2.64 Å, 4 In at 2.64 Å and 6 Cu at 3.04 Å. Mn has 8 Cu at 2.64 Å and 6 In at 3.04 Å. In has 8 Cu at 2.64 Å and 6 Mn at 3.04 Å.", "Formation energy: 0.094 eV per atom, from fcc Cu (space group Fm-3m), fcc Mn (space group Fm-3m, not its usual form) and tetragonal In (space group I4/mmm).", "Magnetism: ferromagnetic, with a net moment of 3.68 μB per formula unit (μ₀M = 0.759 T). The moments within atomic spheres, whose radii are about 0.4 of each atom's shortest bond and so grow with it, are Cu 0.04, Mn 3.51, In −0.03 μB.", "This is the lowest state found from five collinear starts. On the structure relaxed from parallel spins, rougher runs with fewer k-points give the states these energies in meV per Mn, by the share of Mn–Mn pairs that are opposed: parallel, 0; 1/3 at 4.31 Å and 1/3 at 6.09 Å, +43; 2/3 at 4.31 Å and none at 6.09 Å, +102; half at 4.31 Å and all at 6.09 Å, +160. With each relaxed and with the full k-points, the best other state of short period lies 77 meV per Mn higher. An order that turns over less often, as with two layers up and two down, or unevenly, as with one spin in four, lies closer to parallel spins, at +51 meV per Mn with the full k-points, but isn't counted as the best other state. The list leaves out further states, from +161 up.", "Band gap (AM05): none, so it is a metal. The density of states at the Fermi level, averaged over about 0.1 eV, is 0.34 per eV per atom. Its spin polarisation is 6%, in favour of the minority spin."]}, "run_times": {"this_calculation": ["VASP, AM05 single point, 6 runs (spin-polarised): from 13 s (4 atoms, 5×5×5 k-mesh, light settings) to 2.3 min (8 atoms, 392 k-points) on 16 vCPUs, summing to 5.1 min.", "VASP, AM05 single point, 3 runs (16 atoms, spin-polarised): from 1.7 min (128 k-points, light settings) to 3.0 min (196 k-points) on 32 vCPUs, summing to 7.4 min.", "The learned potential PET-OMat, finite-difference Hessian to precondition DFT's relaxation, 5 runs: from 5 s (8 atoms) to 7 s (16 atoms) on 4 vCPUs (AMD EPYC), summing to 30 s.", "VASP, AM05 relaxation, 3 runs (spin-polarised): from 57 s (4 atoms, 7×7×7 k-mesh, 3 steps) to 3.5 min (8 atoms, 245 k-points, 6 steps) on 16 vCPUs (Intel Xeon), summing to 6.2 min.", "VASP, AM05 relaxation, 2 runs (16 atoms, spin-polarised): 12 min (196 k-points, 3 steps) and 12 min (100 k-points, 5 steps) on 32 vCPUs (AMD EPYC).", "VASP, AM05 single point with band energies (4 atoms, 2,000 k-points, bands at 72 k-points, spin-polarised): 46 s on 16 vCPUs (AMD EPYC).", "Together these used 20 vCPU-hours."]}}